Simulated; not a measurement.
{"formula": "RhIr2Ga3", "space_group": "P4/mmm", "property": "plasma frequency and Fermi velocity", "method": {"name": "r²SCAN", "program": "The DFT code and BoltzTraP2 26.3.1", "known_error": "In our tests on 28 metals, its plasma frequencies missed the measured ones by 13% in the median and were mostly too high, most of all in the magnets Fe and FeSn, at 1.7 and 2.6 times the measured."}, "notes": ["BoltzTraP2 interpolated the bands from 3795 irreducible k-points. The sums over the Fermi surface are at 300 K, without spin–orbit coupling. The plasma frequency is Drude's, unscreened. All electrons are taken to have one mean free path λ, which isn't calculated. Correlations that make electrons heavier are left out."], "values": {"plasma_frequency_eV": 4.73, "rms_fermi_velocity_1e5_m_per_s": 6.56, "resistivity_times_mean_free_path_1e-16_ohm_m2": 17.5, "lowest_plasma_frequency_eV": 4.46, "highest_plasma_frequency_eV": 4.85, "resistivity_times_mean_free_path_along_best_axis_1e-16_ohm_m2": 16.2, "resistivity_times_mean_free_path_along_worst_axis_1e-16_ohm_m2": 20.9}, "structure": {"cell": {"a": 3.018, "c": 9.053}, "sites": [["Rh", "1a", 0, 0, 0], ["Ir", "2g", 0, 0, 0.3323], ["Ga", "1d", 0.5, 0.5, 0.5], ["Ga", "2h", 0.5, 0.5, 0.1631]], "relaxed_in": "r²SCAN", "starting_structure": "a calculated one from the Alexandria database"}, "ground_state": {"method": "r²SCAN", "program": "dft", "energy_above_hull_meV_per_atom": 5, "magnetic_order": "none"}, "notes_on_the_results": {"notes": ["The plasma frequency is 4.85 eV in the ab plane and 4.46 along c, with a root mean square of 4.73. On their own k-mesh, these sums have 0.27 states per eV and atom at the Fermi level.", "The resistivity times λ is 16.2 × 10⁻¹⁶ Ω m² in the ab plane and 20.9 along c, with a harmonic mean of 17.5."]}, "run_times": {"this_property": ["r²SCAN single point with band energies, 6 runs (6 atoms, 486 k-points): from 11 s (bands at 98 k-points) to 22 s (bands at 320 k-points) on 4 vCPUs (AMD EPYC), summing to 1.8 min.", "r²SCAN single point with band energies, 4 runs (6 atoms, 486 k-points): from 7 s (bands at 544 k-points) to 17 s (bands at 1,416 k-points) on 16 vCPUs (AMD EPYC), summing to 56 s.", "BoltzTraP2, band interpolation and Boltzmann transport, 4 runs (6 atoms, 6 bands): from 13 s (216 irreducible k-points) to 22 s (1,416 irreducible k-points) on 4 vCPUs (Intel Xeon), summing to 63 s.", "BoltzTraP2, band interpolation and Boltzmann transport (6 atoms, 6 bands, 3,795 irreducible k-points): 95 s on 32 vCPUs (AMD EPYC).", "Together these used 77 vCPU-minutes."]}}